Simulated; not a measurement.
{"material": "amorphous Si₉₁Al₉ oxynitride with 47% N", "family": "silicate glasses and oxynitrides", "design": {"base": "Si", "second": "Al", "second_percent": 9, "third": null, "third_percent": 0, "fourth": null, "fourth_percent": 0, "nitrogen": 47}, "nominal_atomic_percent": {"Al": 3.48, "N": 28.8, "O": 32.48, "Si": 35.23}, "method": "One cell of this glass, which learned potentials quenched from the melt and DFT then relaxed. One cell's values scatter about the glass's. Springs kept the hot anions from pairing. So fast a quench leaves more disorder than a real glass has, and the composition may really crystallise or unmix. VASP then calculated the cells in r²SCAN+rVV10 at one k-point, without spin. A cell counts as relaxed if no force is over 0.15 eV/Å. A learned potential proposes how the ions follow a strain or a field, and directions in which it slides are pinned. That can leave one cell's modulus a fifth too high. The moduli are Voigt's averages, an upper bound. Neighbours are counted within 1.32 times the cation's usual distance to its three nearest anions, and their means are over the cations. The mean bond length averages each kind of bond's median. The formation energy is from the elements' crystals and molecules, whose runs had their own cutoff and k-meshes, with no correction. The electrons' responses are plain r²SCAN's. The spectrum is of independent electrons on a finer mesh, with the empty bands raised by HSE06's shift. Tauc's line is fitted where α is 30,000 to 200,000 per cm, and no gap is given where it ends well below the cells' lowest transitions. The index is at 633 nm, from ε∞ in a finite field, with that spectrum's dispersion.", "check_against_measurements": {"summary": "Against measurements on dense films and bulk glasses of oxides and oxynitrides, this method's mean error, and its root-mean-square error in a change, were: density 1% low and 5% (45 cases); Young's modulus 18% low and 21% (29 cases); index 1% high and 3% (34 cases); dielectric constant κ 3% low and 37% (76 cases); Tauc gap 13% low and 23% (31 cases, and 1 with no value). Over amorphous materials of all sorts, they were 1% high and 2% for 50 bond lengths, and 1% high and 13% for 53 coordination numbers. No formation energy or thermal conductivity was compared.", "properties": {"density": {"bar": "met", "least_change_taken_as_resolved": "12%"}, "Young's modulus": {"bar": "missed, with an error in a change of 21% (23% among films), against a bar of 11% and 64% for predicting no change", "least_change_taken_as_resolved": "26%"}, "refractive index": {"bar": "missed, with an error in a change of 4.1% among films, against a bar of 3.5% and 19% for predicting no change", "least_change_taken_as_resolved": "7%"}, "dielectric constant κ": {"bar": "missed, with an error in a change of 37% (45% among films), against a bar of 15% and 90% for predicting no change", "least_change_taken_as_resolved": "57%"}, "Tauc gap": {"bar": "missed, with an error in a change of 23%, against a bar of 9% and 39% for predicting no change", "least_change_taken_as_resolved": "26%"}, "mean bond length": {"bar": "missed, with an error in a change of 2.7% among films, against a bar of 2% and 22% for predicting no change", "least_change_taken_as_resolved": "4%"}, "mean coordination number": {"bar": "missed, with an error in a change of 13% (15% among films), against a bar of 10% and 69% for predicting no change", "least_change_taken_as_resolved": "17%"}}}, "atoms_in_the_cell": {"Al": 3, "N": 29, "O": 33, "Si": 36}, "density_g_per_cm3": 2.711, "youngs_modulus_gpa": 145.291, "mean_coordination": 3.974, "mean_bond_length_angstrom": 1.697, "formation_energy_ev_per_atom": -1.993, "static_dielectric_constant": 6.228, "refractive_index": 1.747, "tauc_gap_ev": 5.331, "bulk_modulus_gpa": 98.302, "shear_modulus_gpa": 57.946, "electronic_dielectric_constant": 2.992, "hse06_gap_between_levels_at_gamma_ev": 4.398, "failures": [], "structure_from_the_learned_potential": {"cubic_cell_side_angstrom": 10.767, "positions_angstrom": {"Al": [[4.918, 6.189, 5.871], [7.668, 1.937, 2.535], [0.374, 3.887, 5.518]], "N": [[8.944, 3.664, 6.618], [5.276, 4.367, 1.491], [10.746, 3.556, 3.743], [9.021, 6.483, 7.04], [8.982, 5.577, 4.485], [3.801, 2.099, 0.834], [2.457, 3.048, 9.281], [2.376, 0.872, 4.727], [7.537, 7.999, 4.686], [5.179, 8.004, 5.963], [0.475, 5.252, 10.2], [4.637, 2.474, 5.277], [0.596, 7.261, 1.045], [7.683, 7.795, 9.083], [2.851, 3.187, 3.268], [5.332, 1.713, 2.785], [5.052, 6.545, 9.982], [1.171, 9.335, 3.334], [6.647, 5.301, 5.725], [8.17, 2.491, 9.173], [6.518, 2.811, 7.086], [10.396, 7.864, 5.007], [7.104, 10.045, 7.157], [0.967, 1.299, 2.274], [1.901, 3.121, 6.171], [6.609, 6.159, 2.923], [7.122, 5.046, 8.536], [7.308, 1.924, 4.546], [7.968, 3.771, 2.495]], "O": [[5.549, 9.297, 9.131], [2.452, 7.962, 5.443], [3.502, 10.051, 6.675], [9.797, 1.313, 0.087], [4.13, 6.779, 1.696], [7.286, 5.662, 0.345], [3.114, 4.816, 0.256], [8.993, 10.149, 5.038], [5.231, 8.427, 3.36], [9.548, 9.2, 7.509], [4.081, 0.796, 9.316], [1.894, 0.956, 7.612], [1.057, 3.931, 1.296], [7.83, 10.545, 9.773], [0.552, 5.519, 5.948], [5.716, 10.499, 4.685], [10.528, 7.628, 9.11], [9.078, 0.86, 2.542], [3.307, 10.629, 2.395], [0.925, 9.906, 6.022], [5.186, 10.462, 0.667], [3.571, 7.583, 7.786], [9.766, 5.461, 2.044], [8.986, 1.248, 6.844], [9.42, 8.548, 2.71], [0.002, 9.934, 1.033], [5.322, 3.123, 9.506], [0.12, 2.765, 8.26], [3.375, 9.031, 10.081], [2.352, 6.86, 9.712], [7.228, 1.657, 0.812], [4.302, 6.008, 4.244], [4.37, 4.764, 6.776]], "Si": [[9.346, 2.563, 7.948], [6.723, 3.356, 8.717], [9.047, 8.692, 4.292], [7.843, 2.36, 6.036], [1.792, 4.167, 10.406], [0.149, 8.674, 2.032], [8.624, 10.24, 6.63], [0.225, 5.564, 1.102], [3.753, 7.585, 9.381], [3.664, 8.471, 6.446], [4.455, 0.708, 1.665], [6.904, 4.912, 1.794], [4.998, 6.854, 3.064], [10.287, 0.668, 1.511], [5.706, 1.34, 4.446], [1.086, 8.69, 4.944], [2.952, 2.504, 4.9], [10.02, 6.373, 5.634], [7.415, 6.267, 4.398], [7.101, 9.48, 8.72], [1.207, 2.943, 2.685], [9.18, 7.753, 8.198], [1.923, 0.138, 3.183], [6.804, 6.362, 9.678], [8.21, 1.241, 10.401], [5.986, 8.871, 4.762], [4.451, 5.633, 0.599], [5.415, 3.724, 6.16], [9.341, 4.442, 3.247], [7.916, 5.178, 7.004], [3.958, 2.301, 9.917], [0.822, 6.966, 10.077], [4.523, 10.158, 9.989], [1.682, 2.538, 7.786], [2.173, 0.111, 6.27], [4.319, 3.087, 2.164]]}}, "structure_relaxed_by_dft": {"cubic_cell_side_angstrom": 10.746, "positions_angstrom": {"Al": [[4.892, 6.177, 5.881], [7.667, 1.932, 2.532], [0.387, 3.882, 5.511]], "N": [[8.922, 3.66, 6.608], [5.268, 4.349, 1.483], [10.727, 3.549, 3.743], [9.005, 6.477, 7.035], [8.965, 5.564, 4.489], [3.793, 2.088, 0.829], [2.459, 3.046, 9.254], [2.375, 0.869, 4.715], [7.524, 7.984, 4.683], [5.173, 7.988, 5.966], [0.462, 5.241, 10.173], [4.637, 2.483, 5.259], [0.597, 7.237, 1.043], [7.665, 7.788, 9.067], [2.843, 3.181, 3.254], [5.319, 1.704, 2.779], [5.041, 6.525, 9.961], [1.159, 9.323, 3.321], [6.629, 5.285, 5.723], [8.153, 2.491, 9.159], [6.504, 2.809, 7.073], [10.378, 7.842, 4.981], [7.088, 10.054, 7.143], [0.976, 1.295, 2.254], [1.916, 3.124, 6.156], [6.585, 6.142, 2.925], [7.111, 5.036, 8.528], [7.307, 1.923, 4.538], [7.953, 3.764, 2.497]], "O": [[5.519, 9.265, 9.088], [2.452, 7.952, 5.423], [3.495, 10.037, 6.673], [9.787, 1.319, 0.073], [4.109, 6.758, 1.696], [7.273, 5.656, 0.35], [3.1, 4.785, 0.281], [8.981, 10.136, 5.021], [5.216, 8.413, 3.362], [9.532, 9.188, 7.491], [4.071, 0.796, 9.278], [1.877, 0.958, 7.592], [1.034, 3.914, 1.29], [7.806, 10.527, 9.76], [0.554, 5.511, 5.956], [5.722, 10.481, 4.676], [10.524, 7.638, 9.093], [9.068, 0.847, 2.527], [3.309, 10.594, 2.382], [0.914, 9.886, 6.009], [5.181, 10.437, 0.643], [3.543, 7.559, 7.767], [9.747, 5.46, 2.053], [8.986, 1.244, 6.835], [9.394, 8.527, 2.691], [0.006, 9.909, 1.009], [5.308, 3.118, 9.488], [0.127, 2.768, 8.24], [3.344, 9.011, 10.052], [2.359, 6.817, 9.705], [7.213, 1.664, 0.818], [4.289, 5.989, 4.25], [4.359, 4.757, 6.797]], "Si": [[9.332, 2.571, 7.94], [6.707, 3.351, 8.704], [9.026, 8.676, 4.274], [7.826, 2.35, 6.033], [1.783, 4.163, 10.374], [0.146, 8.655, 2.017], [8.611, 10.227, 6.613], [0.216, 5.54, 1.098], [3.746, 7.562, 9.36], [3.658, 8.459, 6.436], [4.453, 0.699, 1.652], [6.891, 4.901, 1.792], [4.978, 6.838, 3.062], [10.282, 0.664, 1.493], [5.705, 1.342, 4.436], [1.083, 8.674, 4.926], [2.953, 2.505, 4.884], [10.002, 6.363, 5.632], [7.399, 6.25, 4.395], [7.078, 9.47, 8.699], [1.204, 2.936, 2.681], [9.167, 7.744, 8.192], [1.928, 0.136, 3.172], [6.793, 6.352, 9.661], [8.192, 1.243, 10.383], [5.979, 8.853, 4.763], [4.44, 5.614, 0.597], [5.403, 3.725, 6.157], [9.323, 4.433, 3.249], [7.9, 5.172, 6.996], [3.944, 2.295, 9.897], [0.826, 6.95, 10.058], [4.499, 10.133, 9.952], [1.689, 2.542, 7.763], [2.164, 0.111, 6.253], [4.301, 3.08, 2.157]]}}, "run_times": ["melt and quench on the learned potential PET-MAD-S 1.6 (with VASP's single points, to correct its pressure), 6 runs (98 to 103 atoms): 5,104 to 6,207 s each on 4 vCPUs (AMD EPYC).", "r²SCAN+rVV10 relaxation in VASP, 6 runs (98 to 103 atoms): 171 to 630 s each on 16 vCPUs (AMD EPYC, Intel Xeon).", "r²SCAN response to a field in VASP, 4 runs (98 to 103 atoms): 836 to 994 s each on 16 vCPUs (AMD EPYC).", "r²SCAN+rVV10 force constants in VASP, 4 runs (98 to 103 atoms): 359 to 651 s each on 16 vCPUs (AMD EPYC).", "r²SCAN+rVV10 elastic constants in VASP, 6 runs (98 to 103 atoms): 542 to 917 s each on 16 vCPUs (AMD EPYC, Intel Xeon).", "HSE06 levels in VASP, 4 runs (98 to 103 atoms): 90 to 147 s each on 16 vCPUs (AMD EPYC, Intel Xeon).", "r²SCAN optical spectrum in VASP, 4 runs (98 to 103 atoms): 350 to 588 s each on 16 vCPUs (AMD EPYC, Intel Xeon)."]}